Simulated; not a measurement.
{"formula": "LaY3Cu4", "space_group": "P4/mmm", "property": "relaxed structure and formation energy", "method": {"name": "r²SCAN", "program": "dft", "known_error": "On alloys and other crystals with few anions or none in our tests, it missed measured formation enthalpies by 0.05 eV per atom and volumes by 1.5% on average. Its competing phases and elements may have used any of our builds. Put on one zero, their energies agreed within 0.13 meV per atom in nine of ten, but about one magnetic run in fifty ended in another state."}, "notes": ["A learned potential took the relaxation's first steps, and DFT finished it. No distortion of lower symmetry was looked for, except any that an order of spins or orbitals brings, so the crystal may be unstable against one.", "The hull is built from a list of measured and predicted phases of these elements, in the same method. Most of those were relaxed by a learned potential and then loosely by DFT, which in a few left the potential's cell as it was.", "In our tests the cohesive energies of 22 transition metals missed by 0.4 eV per atom on average, and a compound carries its elements' errors in proportion.", "The states at the Fermi level are averaged over about 0.1 eV.", "A label such as Y1 counts that element's sites, in the structure's order.", "The formation energy is relative to double hcp La, hcp Y (ferromagnetic in r²SCAN, unlike the real metal; the moments lower that metal by about 40 meV per Y atom) and fcc Cu.", "Our list of phases has no other structure of this formula, so none was compared."], "structure": {"cell": {"a": 4.965, "c": 7.016}, "sites": [["La", "1a", 0, 0, 0], ["Y", "1b", 0, 0, 0.5], ["Y", "1c", 0.5, 0.5, 0], ["Y", "1d", 0.5, 0.5, 0.5], ["Cu", "4i", 0, 0.5, 0.2644]], "relaxed_in": "r²SCAN", "before_relaxation": {"source": "a calculated one from the Alexandria database", "space_group": "P4/mmm", "cell": {"a": 4.997, "c": 7.022}, "sites": [["La", "1a", 0, 0, 0], ["Y", "1b", 0, 0, 0.5], ["Y", "1c", 0.5, 0.5, 0], ["Y", "1d", 0.5, 0.5, 0.5], ["Cu", "4i", 0, 0.5, 0.2628]]}}, "values": {"formation_energy_eV_per_atom": -0.182, "energy_above_hull_meV_per_atom": 41, "cohesive_energy_eV_per_atom": 4.17, "band_gap_eV": 0.0, "states_at_fermi_level_per_eV_per_atom": 0.59, "unenhanced_sommerfeld_coefficient_mJ_per_K2_per_mol_of_atoms": 1.4, "density_g_per_cm3": 6.33, "volume_Å3_per_atom": 21.62, "magnetic_order": "none", "dimensions_of_bonding": 3, "is_polar": false, "nearest_neighbours_Å": {"Y–Cu": 2.98, "La–Cu": 3.1}, "neighbours": {"La": "8 Cu at 3.10 Å and 6 Y at 3.51 Å", "Y1": "8 Cu at 2.98 Å, 2 La at 3.51 Å and 4 Y at 3.51 Å", "Y2": "8 Cu at 3.10 Å, 2 Y at 3.51 Å and 4 La at 3.51 Å", "Y3": "8 Cu at 2.98 Å and 6 Y at 3.51 Å", "Cu": "6 Y (4 at 2.98 and 2 at 3.10 Å), 2 La at 3.10 Å and 5 Cu (1 at 3.31 and 4 at 3.51 Å)"}, "lowest_mixture_of_other_formulas": [{"formula": "YCu", "space_group": "Pnma", "share_of_atoms": 0.75, "formation_energy_eV_per_atom": -0.242, "structure_is_from": "the Materials Project"}, {"formula": "LaCu", "space_group": "Pnma", "share_of_atoms": 0.25, "formation_energy_eV_per_atom": -0.162, "structure_is_from": "the Materials Project"}], "energy_above_that_mixture_meV_per_atom": 41}, "notes_on_the_results": {"notes": ["No lower state came from starting with parallel or opposed spins."]}, "run_times": {"relaxation_and_ground_state": ["The learned potential PET-MAD, first guess at the structure, which DFT may not use (8 atoms): 13 s on 4 vCPUs (AMD EPYC).", "r²SCAN single point, 10 runs (8 atoms): from 7 s (192 k-points, light settings) to 15 s (245 k-points, spin-polarised, light settings) on 4 vCPUs (AMD EPYC), summing to 2.0 min.", "r²SCAN single point, 2 runs (16 atoms, 96 k-points, spin-polarised, light settings): 13 to 18 s each on 16 vCPUs (AMD EPYC).", "r²SCAN relaxation (8 atoms, 216 k-points, 5 steps): 16 s on 4 vCPUs (AMD EPYC).", "r²SCAN single point with band energies (8 atoms, 256 k-points, bands at 144 k-points): 7 s on 16 vCPUs (AMD EPYC).", "Together these used 20 vCPU-minutes."]}}